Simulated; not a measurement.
{"formula": "TbIrSi", "space_group": "Pnma", "property": "electric field gradients and quadrupole couplings", "method": {"name": "r²SCAN", "program": "our DFT code", "known_error": "These runs use's own PAW data, which differ from the ground state's."}, "notes": ["The gradients are for atoms at rest. Vzz is the tensor's principal value of largest size. A coupling is the size of eQVzz/h, for the isotope's tabulated quadrupole moment Q (Stone, IAEA, INDC(NDS)-0833, 2021).", "Spin–orbit coupling is left out, which can move the gradients at and beside Ir. In our tests it moved some heavy elements' by next to nothing, and Bi's in Bi₂Se₃ by over half.", "In our tests on five metals of lanthanides with 4f in the core, each relaxed in both codes, our DFT code's and VASP's gradients at atoms other than the lanthanide and Pt differed by up to a quarter, and small ones and their asymmetries by more.", "Any hyperfine field from the 4f moments of Tb is left out.", "The remaining notes are on the crystal's structure and ground state.", "Tb is calculated as trivalent, with its 4f electrons held in the core, so their moment and levels are left out. Its PAW file is pslibrary's, regenerated with an added f projector that was set by agreement with VASP.", "The ground state's values with spin–orbit coupling are our DFT code's without it, plus the changes that VASP finds in r²SCAN, since our DFT code can't add it with our PAW files that hold 4f electrons in the core."], "caution": "Some of these results are doubtful; see the notes after them.", "values": {"sites": {"Tb": {"Vzz_1e21_V_per_m2": null}, "Ir": {"Vzz_1e21_V_per_m2": -13.8, "asymmetry": 0.97, "Vzz_axis": "at 68° to its shortest bond (to Si)", "isotope": "191Ir", "quadrupole_coupling_size_MHz": 272, "highest_NQR_line_MHz": 156}, "Si": {"Vzz_1e21_V_per_m2": 1.95, "asymmetry": 0.15}}}, "structure": {"cell": {"a": 6.906, "b": 4.248, "c": 7.348}, "sites": [["Tb", "4c", 0.0031, 0.25, 0.1858], ["Ir", "4c", 0.3459, 0.25, 0.9317], ["Si", "4c", 0.1988, 0.25, 0.6088]], "relaxed_in": "r²SCAN", "starting_structure": "a calculated one from the Materials Project"}, "ground_state": {"method": "r²SCAN", "program": "our DFT code", "energy_above_hull_meV_per_atom": 0, "magnetic_order_without_4f_moments": "none"}, "notes_on_the_results": {"notes": ["In 10²¹ V/m², Vzz comes out as −5.79 (asymmetry 0.96) at Tb. That isn't given as a value, since the 4f electrons are frozen as a round shell, which leaves out their own gradient.", "By Löwdin's projections in our DFT code, Ir's d orbitals hold 8.05 electrons, and dxy + dx²−y² − (dxz + dyz)/2 − dz² is −0.04, with z along the axis of Vzz. These counts move charge from anions to cations, so they compare only between sites with like neighbours, and to about 0.03 electron. A positive imbalance makes Vzz more positive, but uneven p orbitals, which aren't counted, often outweigh it.", "The gradient at Ir is less sure than the known error says.", "At Si, a coarser mesh of k-points may change the gradient by up to a quarter, or by 0.04 × 10²¹ V/m² where it is small.", "Where the asymmetry is near 1, Vzz's sign and axis say little."]}, "run_times": {"this_property": ["Our DFT code, r²SCAN single point with electric field gradients (12 atoms, 924 k-points): 75 s on 4 vCPUs (Intel Xeon).", "Our DFT code, r²SCAN single point with electric field gradients on a coarser k-mesh as a check (12 atoms, 400 k-points): 58 s on 4 vCPUs (Intel Xeon).", "Our DFT code, r²SCAN single point (12 atoms, 400 k-points): 37 s on 4 vCPUs (AMD EPYC).", "Together these used 11 vCPU-minutes."]}}